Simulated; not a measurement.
{"material": "amorphous C at 3.464 g/cm³", "nominal_atomic_percent": {"C": 100.0}, "how_its_cells_were_made": "Learned potentials (NEPs) cooled 6 melts of about 100 atoms (starting temperature 6200 to 6500 K) at 56 to 910 K/ps, at the stated density. Of several coolings of each, the amorphous one of lowest energy was annealed by the learned potential PET-MAD. The amorphous ones were 6 from NEP89. VASP, in r²SCAN+rVV10 without spin, then relaxed each glass's atoms at 0 K. Springs hindered gas molecules from forming while it was hot. The density is an input. So fast a quench leaves far more dangling bonds than a real film has, and the composition may really crystallise or unmix.", "cell": "Number 6 of 6. One cell's values scatter about the glass's.", "atoms_in_the_cell": {"C": 100}, "structure": {"method": "A learned potential's quench, last relaxed in r²SCAN+rVV10 by our DFT code.", "cubic_cell_side_angstrom": 8.319, "positions_angstrom": {"C": [[8.05, 0.07, 6.57], [3.14, 3.57, 0.71], [1.27, 2.18, 4.06], [7.72, 0.3, 4.11], [4.07, 3.64, 3.96], [3.94, 5.7, 5.65], [2.08, 7.56, 6.36], [6.91, 5.36, 0.72], [7.84, 3.8, 5.75], [8.31, 8.29, 2.81], [6.41, 2.89, 1.23], [4.55, 0.2, 8.25], [1.14, 3.78, 7.86], [1.25, 5.26, 0.05], [2.79, 4.2, 3.33], [2.0, 1.43, 5.24], [5.28, 3.77, 1.7], [8.05, 3.46, 8.02], [6.26, 8.1, 4.25], [5.36, 5.79, 3.38], [4.13, 4.17, 5.41], [8.3, 1.55, 6.68], [7.16, 2.52, 3.43], [5.52, 2.45, 7.1], [8.29, 6.46, 5.18], [7.6, 6.72, 1.01], [6.03, 0.38, 8.18], [0.25, 6.98, 2.09], [1.77, 6.25, 3.81], [5.57, 3.85, 5.63], [2.93, 7.24, 1.3], [7.54, 3.93, 0.98], [1.73, 3.43, 6.51], [2.52, 5.6, 7.7], [3.41, 5.99, 2.06], [6.35, 6.49, 6.66], [3.15, 6.69, 0.01], [0.39, 3.78, 1.85], [6.55, 8.08, 6.79], [4.19, 0.2, 5.42], [4.68, 1.39, 3.12], [6.78, 4.44, 5.0], [6.91, 3.96, 3.63], [3.5, 4.39, 7.79], [1.05, 2.39, 1.59], [7.57, 2.29, 5.64], [7.79, 2.02, 7.98], [1.2, 0.35, 0.27], [7.27, 5.65, 7.55], [1.58, 7.83, 1.49], [4.9, 6.13, 6.88], [4.18, 2.19, 4.09], [2.74, 4.57, 1.8], [3.3, 3.52, 6.58], [5.75, 0.42, 5.58], [0.79, 7.69, 7.44], [5.08, 8.32, 3.32], [6.31, 1.89, 8.23], [3.64, 1.57, 5.28], [4.13, 6.23, 4.28], [5.44, 4.26, 3.15], [1.94, 2.77, 0.41], [1.35, 4.94, 1.54], [6.83, 1.96, 2.27], [2.13, 1.45, 7.94], [1.62, 8.27, 5.13], [4.09, 0.08, 1.29], [6.59, 7.98, 1.11], [5.44, 5.15, 0.94], [2.21, 7.76, 3.88], [7.51, 0.72, 1.79], [3.4, 8.13, 6.63], [1.54, 0.27, 2.75], [7.99, 1.79, 4.32], [4.18, 2.82, 1.32], [1.67, 1.7, 2.76], [0.16, 1.33, 0.81], [3.02, 5.67, 3.49], [6.09, 2.06, 5.76], [0.12, 4.37, 3.16], [4.91, 6.19, 1.98], [1.45, 1.92, 6.55], [5.81, 3.91, 7.08], [7.31, 4.22, 7.07], [3.89, 7.71, 4.16], [2.38, 6.08, 6.19], [4.0, 2.18, 6.7], [1.23, 5.68, 5.24], [4.9, 4.91, 7.82], [1.31, 3.69, 4.03], [6.91, 5.97, 5.3], [6.44, 6.6, 4.1], [0.79, 5.78, 2.72], [0.99, 4.17, 5.4], [4.16, 1.55, 1.81], [3.51, 1.05, 7.51], [4.16, 7.25, 7.55], [0.18, 6.39, 8.04], [5.25, 7.68, 1.94], [0.14, 7.93, 5.19]]}}, "density": {"method": "It's an input.", "g_per_cm3": 3.46}, "pressure": {"method": "The static pressure at that density, in r²SCAN+rVV10 by our DFT code.", "known_error": "It was within 1.5 GPa of VASP's in 19 films. It depends on the quench, and isn't a prediction of a deposited film's stress.", "caution": "Some of these results are doubtful; see the notes after them.", "gpa": 19.8, "notes_on_the_results": {"caution": ["At this density the quenched network is strongly compressed, so the values below aren't those of a film that is free of stress."]}}, "thermal_conductivity": {"method": "Calculated by the harmonic theory of Allen and Feldman, in r²SCAN+rVV10 without spin, by our plane-wave PAW DFT code. That relaxed the cell's atoms again at its volume, to 0.003 eV/Å, and found its force constants by perturbation theory, at 500 eV and the k-point (¼, ¼, ¼). They were interpolated to 4×4×4 wavevectors. The long-ranged forces of the Born charges are left out in this cell, where the filled and empty levels at that k-point, which may be a defect's, lie within 0.5 eV, and the levels there are smeared by 0.05 eV. A mode's diffusivity sums its couplings to the others by the heat flux, and we gave that sum's delta function a Gaussian's standard deviation of 3.3 meV, which is four spacings of the lower half of the modes. The modes have Bose–Einstein statistics, and the structure is frozen at every temperature. Anharmonicity, the long free paths of sound waves, any electrons' heat and a film's interfaces are left out.", "known_error": "It failed its check, and can read far too low. For 17 films of silicon nitride, silicon and carbon at room temperature, it gave a median 0.7 of the measured value, and 0.4 to 1.0 for eight in ten. It told them apart no better than one constant does. Hydrogenated silicon came out at a third of the measured value, and a bulk diamond-like carbon at under a tenth. Three carbon films read 0.8 to 1.5 at room temperature, and 0.4 to 0.9 at 100 K.", "cautions": ["Some of these results are doubtful; see the notes after them."], "at_300_k_w_per_m_k": 2.95, "along_x_y_and_z_at_300_k_w_per_m_k": [2.65, 3.37, 2.83], "by_temperature_w_per_m_k": {"100 K": 0.519, "150 K": 1.11, "200 K": 1.76, "250 K": 2.39, "300 K": 2.95, "400 K": 3.83, "500 K": 4.43, "600 K": 4.84}, "notes_on_the_results": {"cautions": ["In this cell, halving or doubling the Gaussian changes the value at 300 K by 27%.", "In this cell, halving or doubling the Gaussian changes the value at 100 K by 67%."]}}, "run_times": ["r²SCAN+rVV10 relaxation, perturbation theory and Allen–Feldman sums in our DFT code (100 atoms): 246 s on 16 vCPUs (AMD EPYC)."]}